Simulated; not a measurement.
{"formula": "ScOBr", "space_group": "Pmmn", "property": "pair of antisites", "of": {"defect": "Br and O on each other's sites", "ends_as": "another defect, in which an exchanged atom lies far from the site that it was given", "charge": 0}, "method": {"name": "r²SCAN+rVV10 supercell, relaxed in a fixed cell", "program": "dft", "known_error": "It wasn't checked against measurement; in our tests larger cells changed it by up to 0.52 eV, and may change it by more where the two atoms aren't neighbours or leave their sites."}, "notes": ["Two nearby atoms of unlike elements, from among Br and O, were exchanged in a supercell of 72 atoms that repeats every 11.7 Å, and all atoms were relaxed in the fixed cell.", "Only the neutral defect was calculated, though in a crystal with a gap a charged one may cost less.", "The remaining notes are on the crystal's structure and ground state.", "The gap in r²SCAN+rVV10 is typically 20 to 30% too narrow, by our tests."], "caution": "Some of these results are doubtful; see the notes after them.", "values": {"energy_to_exchange_two_nearby_atoms_eV": 3.26}, "structure": {"origin_choice": 2, "cell": {"a": 3.547, "b": 3.936, "c": 8.656}, "sites": [["Sc", "2a", 0.25, 0.25, 0.1066], ["O", "2b", 0.25, 0.75, 0.0319], ["Br", "2b", 0.25, 0.75, 0.6654]], "relaxed_in": "r²SCAN+rVV10", "starting_structure": "a measured one from the Crystallography Open Database"}, "ground_state": {"method": "r²SCAN+rVV10", "program": "dft", "energy_above_hull_meV_per_atom": 0, "magnetic_order": "none"}, "notes_on_the_results": {"notes": ["The pair is Br–O (3.17 Å), whose exchange takes 3.26 eV.", "The exchanged O ends 1.3 Å and the exchanged Br ends 1.6 Å from the site that it was given, so the energy is that of what the swap turns into, and not of a plain pair of antisites. The distances that shorten by 0.4 Å or more, to under 3.6 Å, are 2 O–Sc from 2.65 to 1.87 Å, 2 O–Sc from 4.30 to 3.57 Å and 4 O–O from 3.73 to 3.00 Å. In all, 5 Br and 1 O move by 0.6 to 1.6 Å.", "The crystal's gap in r²SCAN+rVV10 is 3.76 eV, and the swap leaves no level deep in it, and no free electrons or holes. Its filled levels lie up to about 0.3 eV above the valence band.", "A learned potential (PET-OMat) gave DFT its first guess, and found no other low minimum by pushing the atoms around this pair, leaving aside any in which it goes back. The relaxation kept any symmetry that the pair has, which may be all that stops its atoms from going back.", "The remaining notes are on the crystal's structure and ground state.", "Learned potentials relaxed some other structures of this formula and put them higher, and DFT didn't calculate them, so one may still be lower."]}, "run_times": {"this_property": ["The learned potential PET-OMat, relaxations of a supercell with an antisite pair (72 atoms, 1 defect position): 65 s on 16 vCPUs (AMD EPYC).", "r²SCAN+rVV10 relaxation in a fixed cell, 2 runs (72 atoms, 9 k-points, 6 steps): 34 to 57 s each on 16 vCPUs (Intel Xeon).", "r²SCAN+rVV10 single point, 3 runs (72 atoms): from 39 s (9 k-points, spin-polarised) to 56 s (16 k-points) on 16 vCPUs (Intel Xeon), summing to 2.3 min.", "r²SCAN+rVV10 single point, 2 runs (6 atoms): 5 s (108 k-points) and 7 s (192 k-points) on 4 vCPUs (Intel Xeon).", "Together these used 80 vCPU-minutes.", "Its runs, timed or not, include those on the perfect crystal."]}}